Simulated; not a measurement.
{"film": "Mo", "face": "Mo(321)", "precursor": "MoO2I2", "co_reactants": ["O2", "H2"], "about": "A calculated cycle of thermal atomic layer deposition (ALD), in growth on one face of the film itself, so it says nothing of nucleation on another material. Its values are calculated, and use a measurement only where they say so. The precursor and the process may never have been tried, and volatility wasn't calculated. * marks an adsorbed species, (g) a gas and (s) a solid. Formulas show which atoms are joined, and no multiple bonds.", "caveat": "In rev-vdW-DF2's tests of this slab with Cl, CO and an adatom, a finer k-mesh than the energies' moved an energy of adsorption by up to 0.02 eV (0.9%), a wider cell (where the site was the same) by 0.010 eV (0.5%), and more held layers by 0.007 eV (0.4%), where the percentages are of those energies' mean size.", "series": ["Thermal ALD on Mo(321) with O2 and then H2, in which the metal's precursor changes", "Thermal ALD on Mo(321) from MoO2I2, in which the co-reactant changes", "Thermal ALD from MoO2I2 and O2 and then H2, in which the film or its face changes"], "conditions": "MoO2I2 at 10 Pa for 2 s, then O2 at 100 Pa for 10 s, then H2 at 100 Pa for 10 s, each followed by 5 s in vacuum.", "method": {"slab": "The slab was cut from the crystal at rev-vdW-DF2's lattice (a = 3.149 Å), and is 8.2 Å thick, with its lowest 45% of atoms held. It has narrow (110) terraces, between close-packed steps.", "dft": "Plane-wave PAW DFT in our DFT code. Each adsorbed fragment and each step was calculated alone on a slab about 11 to 14 Å wide. Learned potentials proposed poses and paths, and rev-vdW-DF2 gave the structures and the adsorbates' harmonic vibrations. r²SCAN+rVV10, optB88-vdW and RPBE are single points on those. optB88-vdW is close kin to rev-vdW-DF2, so their agreement shows little. RPBE has no dispersion, and can leave a molecule unbound on those structures, which acts as a false barrier to its landing, so its kinetics means little for bulky precursors.", "network": "The steps were listed by rule: the loss of each ligand, the scissions of small fragments, chosen transfers of H and of ligands, and the ways to volatile products. A step outside that list may be faster. A metal complex or silane that any of our cycles doses is taken only in the pose in which it lands, even where a step makes it on the face. Some have a form that is lower by 0.2 to about 2 eV, so such a step can be far too slow.", "rates": "Harmonic transition-state theory, on the adsorbates' own modes less a saddle's lowest, with those under 50 cm⁻¹ raised to that, and ideal gases with their full entropy. There's no tunnelling, and equivalent paths count once. Diffusion and a molecule's landing in its adsorbed state are assumed to have no barrier. An atom joins or leaves a solid, with no barrier, as a bare adatom. On a flat face a lone one usually lies well above the solid, so the last ligand may leave more easily at a real step or island. A metal atom can also do so with one of the face's O, as at a kink, and in a further run with one halogen. Either can give etching, which may or may not be real. Where DFT's layers of a compound film's own elements, or of Al or Zn, gather into islands, atoms also pass straight between those and the solids, which can speed etching as well as growth, though a step's values are a lone adatom's. Other atoms first have to leave theirs.", "simulation": "Our own mean-field rate equations, with 15 sites a nm² and nothing fitted to measurements, ran from the clean face for up to 100 cycles. Residues can go on building up for thousands, so even a growth that isn't marked as still changing may later fall, or stop. By-products never return, one with a metal, Si or B but no C or H leaves no faster than its vapour pressure in that functional allows (where it isn't also a reactant, and the calculated solids and 100 Pa of O2 can make it up; RPBE's is often many powers of ten above the others', and can give false etching), and the face keeps its structure. In a cycle, residues stay on top and block the face, and a solid that their chemical potentials favour is only noted. The precursor was also run by itself, on the steps that all its cycles on this face share, and once more with its metal's carbides, nitrides, oxides and phosphides free to grow and one atomic layer of the film within reach. Any carbon of its own can also become graphite, with no barrier, in a third such run, and in no other. In those three its own O, and its N except on a nitride, are crowded as its other fragments are. No other solid has a surface of its own, so the model can miss the growth of an oxide that ends a real window. The cycles ended sooner only where they repeated exactly, or were very slow to integrate. Any others are marked as still changing if their deposit varied by over 5% plus 0.005 atoms a nm² in the last 30, unless they swing. A swing's mean can depend on the time steps. Bare foreign adatoms that are under 1e-20 a site name no solid, unless the face also holds islands of them, or bare carbon chains. A gas whose solids weren't calculated is assumed to have another halide's vapour pressure: MoOI4 takes MoOBr4's. In rev-vdW-DF2 at 300 °C, 37 pairs of one metal's like chlorides, bromides and iodides, of which at least one was under 100 Pa, differed by a mean 0.8 powers of ten (6% of the free energy of vaporisation), and Mo's and Rh's fluorides by up to 4.", "crowding": "A fragment's binding weakens as in DFT's layers of it, or of one with the same two or more atoms other than H, and steeply beyond the densest, which a small cell can make too sharp for a large ligand. Any other, and NH3, is raised by the layer's spreading pressure times its van der Waals footprint, and if it's volatile by at most its binding. Any attraction in DFT's layers is left out, unless single atoms gather into islands. A gas with a calculated vapour pressure counts as volatile above 1e-4 Pa, a sharp switch that can itself start or stop the growth. Only this cycle's own layers lend their curves, so another cycle on this face may crowd the same fragment differently. A molecule that may lie on top of the layer takes almost no room, so one that evaporates slowly can pile up past a layer. A metal complex's saddle is raised as its reactants are, and any other by the mean of its two sides. There are no hydrogen bonds between unlike species, so NH3 and H2O are hindered too much. In 5678 of our rev-vdW-DF2 calculations of a fragment or a saddle in a layer of another, made after this rule was chosen, the mean rise was 0.52 eV, and 0.80 eV by this rule, whose mean error was 0.50 eV (77% of the rises' mean size). 40% of those layers were of O, CO, Cl or F, and 75% on pure metals. A full layer can jam, since a step's products need their whole size in it, which can give a false lack of growth. Growth can be very sensitive to those sizes: making one residue 7% smaller cut one cycle's a hundredfold, and giving fragments that differ only in H their own sizes, in place of one, moved some onsets by over 200 K, in several functionals alike. The model also assumes that H crowds only H, that bare metal atoms crowd only each other, that a co-reactant's own O, N, halogen, Si, B, Al or Zn species crowd only each other (but for O beside a halide or oxide precursor), and that all the rest crowd each other. In DFT's layers those groups do crowd each other. The assumption stands in for a real layer's defects and for reactions on top of it, so the groups' amounts can add up to more than a real face holds. One further run has a single group."}, "checks_against_measurements": ["This model missed our pass mark against published processes (70% of each outcome right, and temperatures within 50 K, better than guessing their median and 75% in order). So did an earlier version, whose cases guided its changes. It ran at its own doses, on flat faces, and is fitted to no case, but wasn't built blind to any. Growth counted, self-limited or not, at any temperature that the paper tried, unless one foreign solid stayed favoured. The figures are rev-vdW-DF2's. Its new cases are too few for a pass. Of 6 processes that grew the metal, it grew it in 3, but all of those are just old cases with one more dose. In 6 that grew an oxide or a nitride, it grew no metal, but nothing else either. For 7 precursors, its temperatures of decomposition were a mean 219 K from the published ones (42% of the absolute temperature; +162 K with its sign), or 120 K (23%; +40 K) if their carbon can become graphite, against 85 K for guessing their median. Many of the published ones are only upper bounds, and one is disputed. On the old cases, which are no test of the changes, it grew the metal in 19 of the 24 that did (RPBE in 4, and rev-vdW-DF2 in 2 if every adsorbate crowds every other), and wrongly in 3 of the 11 that didn't. It was off by 78 K (16%; +58 K) in 18 lowest reported temperatures of growth, against 47 K for guessing, and by 267 K (50%; +255 K) in 8 of decomposition, or 126 K (24%; +37 K) with graphite, against 86 K. Temperatures outside 50 to 650 °C count as those ends, and without graphite 9 of the 15 precursors didn't decompose below 650 °C. Most of the processes that grew the metal burn the ligands of Ru, Rh or Ir, and none confirms the model's growth from a chloride, or of a silicide or an aluminide.", "Against the tabulated enthalpies of 26 whole reactions of 12 precursors (halides, carbonyls and RuO₄), for each molecule of precursor, the mean absolute error was 1.57 eV (47% of the mean size) in rev-vdW-DF2, 1.59 (47%) in r²SCAN+rVV10, 1.94 (57%) in optB88-vdW and 1.76 (52%) in RPBE. Every one was too far uphill in every method, so the methods' spread doesn't show this error. VASP repeated three of them in all but RPBE, and was a further 0.05 to 0.36 eV uphill (2% to 13% of the error). In rev-vdW-DF2, 93 differences between them of over 0.3 eV (5.1 on average) were 15% off, and 95% had the right sign. So rev-vdW-DF2 missed our pass mark (0.5 eV and 15%). For 3 that burn two precursors' ligands, the mean absolute error was 5.53 eV (8.9% of the mean size) in rev-vdW-DF2, 4.46 (7.1%) in r²SCAN+rVV10, 5.67 (9.1%) in optB88-vdW and 4.88 (7.8%) in RPBE. So rev-vdW-DF2 missed our pass mark (the same).", "Against 15 barriers of small molecules on Ru, Rh, Ir and NiAl, derived from measurements (three are those of functionals that match molecular beams, one of them RPBE), the mean absolute error was 0.41 eV (46% of the mean size) in rev-vdW-DF2, 0.50 (55%) in r²SCAN+rVV10, 0.35 (39%) in optB88-vdW and 0.16 (18%) in RPBE. On average rev-vdW-DF2 put the 7 from the gas 0.56 eV (77%) too low, the 5 splittings on the surface 0.29 eV (31%) too low and the 3 recombinations 0.28 eV (22%) too high. In rev-vdW-DF2, 29 differences between them of over 0.2 eV (0.87 on average) were 58% off, and 86% had the right sign. So rev-vdW-DF2 missed our pass mark (0.2 eV and 25%, with differences under 50% off and 85% right in sign). RPBE met it. Trends between faces are barely tested. No measured case had a halogen, a precursor or a large ligand, or was on Mo or a silicide.", "Against 9 binding energies of H, O and small molecules on Ru, Rh and Ir, derived from measurements, the mean absolute error was 0.33 eV (29% of the mean size) in rev-vdW-DF2, 0.49 (43%) in r²SCAN+rVV10, 0.33 (29%) in optB88-vdW and 0.29 (25%) in RPBE. In rev-vdW-DF2, all of them were too strong. RPBE's error is mostly that of NH₃ and two alkanes, which it binds too weakly or not at all. In rev-vdW-DF2, 7 differences between them of over 0.2 eV (0.61 on average) were 25% off, and 100% had the right sign. So rev-vdW-DF2 missed our pass mark (0.2 eV and 25%, with differences under 50% off and 85% right in sign). Trends between faces are barely tested. No measured case had a halogen, a precursor or a large ligand, or was on Mo or a compound."], "this_network": {"fragments": 26, "steps": {"with a saddle": 31, "with no saddle on their lowest proposed path": 4, "with an estimated top": 5, "dropped, since a fragment of theirs falls apart by itself": 1, "left out for want of a value": 1}, "layers": 4, "left_out": ["H2* + I* → HI* + H*"]}, "how_steps_are_given": "Each functional's list is the reaction energy and the barrier (electronic, in eV), and log10 of the rate constant per second at 200, 300 and 400 °C. All are for the bare face, and count from reactants that lie apart, so crowding changes them. A rate is the constant times each reactant's coverage, and a landing's is for one site at its dose's pressure. The bonds and the prefactor are rev-vdW-DF2's, and the prefactor goes with the electronic barrier at 300 °C. The lists of fastest steps rank only scissions, chosen transfers and desorption, and not additions or most other reverse steps, which may be faster.", "cycle": {"simulation": "rev-vdW-DF2's at 525 °C", "outcome": "self-limited growth, with solid MoO2 favoured", "its last cycle's balance for each Mo atom, to two figures, without traces but with side reactions, which an endless supply of gas can make huge": "1.2 MoO2I2(g) + 36 H2(g) + 17 O2(g) → Mo(s) + 0.23 MoOI2(g) + 0.57 I2(g) + 36 H2O(g) + 0.85 I(g)", "doubt": "For its gases to leave at 525 °C, the model's crowding has to weaken their binding: I's by at least 1.4 eV, I2's by at least 2.7 eV and MoOI2's by at least 4.3 eV. On a real face they may stay, or react in another way.", "route": "One closed route along that cycle's net flows, for one unit of Mo. Others run beside it, so its net reaction needn't be the balance. On balance this route takes up no O2.", "net": {"reaction": "MoO2I2(g) + 2 H2(g) → Mo(s) + I2(g) + 2 H2O(g)", "electronic energy, and free energy at 200, 300 and 400 °C with each gas at 1 bar, in eV": {"rev-vdW-DF2": [0.59, 0.87, 0.86, 0.85], "r²SCAN+rVV10": [0.51, 0.79, 0.77, 0.77], "optB88-vdW": [0.87, 1.15, 1.13, 1.13], "RPBE": [0.9, 1.18, 1.17, 1.16]}, "agreement": "The functionals agree on the sign at 300 °C, where they differ by up to 0.40 eV, or 41% of its mean size.", "by_other_methods": {"about": "Enthalpy at 298 K, partly from measurement. The gases and the solid's free atoms are in each method, in Gaussians, with rev-vdW-DF2's vibrations. The atoms condense by their elements' measured enthalpies of sublimation (CRC Handbook, 2000), and a compound forms from its elements in rev-vdW-DF2. It has no spin–orbit coupling, whose lowering of a heavy atom would put deposition further downhill. No rate or simulation uses it. Against the tabulated enthalpies of 12 reductions of gaseous halides and oxides by H₂, the mean absolute error was 0.46 eV (20% of the mean size) in ωB97M-V, 0.55 (23%) in ωB97M(2) and 0.35 (15%) in CCSD(T). So ωB97M-V missed our pass mark (0.5 eV and 15%). On the 26 reactions by which the slabs' methods were checked, the mean absolute error was 0.72 eV (21% of the mean size) in ωB97M-V, 0.85 (25%) in ωB97M(2) and 0.32 (9.4%) in CCSD(T). On the 3 that burn ligands, the mean absolute error was 1.68 eV (2.7% of the mean size) in ωB97M-V, 1.68 (2.7%) in ωB97M(2) and 0.32 (2.1%) in CCSD(T) (on the 1 that gave a value). No scored case had Rh or Ir.", "enthalpy_at_25_°C_eV": {"CCSD(T)": -0.32, "ωB97M-V": -1.05, "ωB97M(2)": 0.18}}}, "doses": [{"dose": "MoO2I2", "sum": "MoO2I2(g) → Mo(s) + I2(g) + 2 O*", "steps": [{"step": "MoO2I2(g) → MoO2I2*", "rev-vdW-DF2": [-7.06, 0.0, 3.6, 3.6, 3.5], "r²SCAN+rVV10": [-7.81, 0.0, 3.6, 3.6, 3.5], "optB88-vdW": [-6.9, 0.0, 3.6, 3.6, 3.5], "RPBE": [-4.81, 0.0, 3.6, 3.6, 3.5]}, {"step": "MoO2I2* → MoO2I* + I*, with no saddle by assumption", "note": "Many starts of MoO2I2* fell apart as they relaxed on the learned potential PET-MAD, so the simulation lets it split and rejoin with no saddle, beside any path that has one. DFT didn't test that.", "reaction_energy_eV": {"rev-vdW-DF2": -0.19, "r²SCAN+rVV10": -0.22, "optB88-vdW": -0.2, "RPBE": -0.24}}, {"step": "MoO2I* → MoO2* + I*", "rev-vdW-DF2": [-0.94, 0.13, 10.8, 11.1, 11.2], "r²SCAN+rVV10": [-0.99, 0.1, 11.1, 11.3, 11.4], "optB88-vdW": [-0.94, 0.13, 10.8, 11.1, 11.2], "RPBE": [-1.11, 0.1, 11.2, 11.3, 11.5], "bonds_at_the_saddle": "Mo–I 3.26 Å", "log10_prefactor": 12.2}, {"step": "MoO2* → MoO* + O*", "rev-vdW-DF2": [0.12, 0.96, 3.1, 4.9, 6.2], "r²SCAN+rVV10": [0.07, 0.96, 3.2, 4.9, 6.2], "optB88-vdW": [0.12, 0.91, 3.6, 5.3, 6.5], "RPBE": [0.03, 0.9, 3.7, 5.4, 6.6], "bonds_at_the_saddle": "Mo–O 2.34 Å", "log10_prefactor": 13.3}, {"step": "MoO* → Mo(s) + O*, as at a kink, with no saddle by assumption", "reaction_energy_eV": {"rev-vdW-DF2": -0.34, "r²SCAN+rVV10": -0.37, "optB88-vdW": -0.3, "RPBE": -0.28}}, {"step": "2 I* → I2(g)", "note": "No minimum was found for I2*, whose pieces stand for it.", "rev-vdW-DF2": [5.36, 5.36, -40.8, -31.0, -24.1], "r²SCAN+rVV10": [5.94, 5.94, -46.9, -36.1, -28.5], "optB88-vdW": [5.31, 5.31, -40.2, -30.5, -23.7], "RPBE": [4.46, 4.46, -31.1, -23.0, -17.3], "log10_prefactor": 16.2}]}, {"dose": "H2", "sum": "2 H2(g) + 2 O* → 2 H2O(g)", "steps": [{"step": "H2(g) → H2*", "times": "2", "rev-vdW-DF2": [-0.44, 0.0, 5.8, 5.7, 5.7], "r²SCAN+rVV10": [-0.57, 0.0, 5.8, 5.7, 5.7], "optB88-vdW": [-0.41, 0.0, 5.8, 5.7, 5.7], "RPBE": [-0.27, 0.0, 5.8, 5.7, 5.7]}, {"step": "H2* → 2 H*", "times": "2", "rev-vdW-DF2": [-1.09, 0.04, 13.0, 13.1, 13.1], "r²SCAN+rVV10": [-1.22, 0.01, 13.0, 13.1, 13.1], "optB88-vdW": [-1.1, 0.05, 13.0, 13.1, 13.1], "RPBE": [-1.1, 0.03, 13.0, 13.1, 13.1], "bonds_at_the_saddle": "H–H 1.11 Å", "log10_prefactor": 13.4}, {"step": "H* + O* → OH*", "times": "4", "rev-vdW-DF2": [0.78, 1.6, -3.4, -0.5, 1.6], "r²SCAN+rVV10": [0.85, 1.74, -5.0, -1.8, 0.5], "optB88-vdW": [0.78, 1.66, -4.1, -1.1, 1.1], "RPBE": [0.66, 1.68, -4.3, -1.2, 1.0], "bonds_at_the_saddle": "O–H 1.29 Å", "log10_prefactor": 13.6}, {"step": "2 OH* → H2O* + O*", "times": "2", "note": "Its lowest proposed path had no saddle. Any further barrier is the height of a pose on that path over the lowest one.", "rev-vdW-DF2": [0.94, 0.94, 3.2, 4.7, 5.8], "r²SCAN+rVV10": [1.05, 1.05, 2.0, 3.7, 4.9], "optB88-vdW": [0.99, 0.99, 2.7, 4.3, 5.4], "RPBE": [1.0, 1.23, -0.4, 1.7, 3.2], "log10_prefactor": 13.0}, {"step": "H2O* → H2O(g)", "times": "2", "rev-vdW-DF2": [0.85, 0.85, 6.8, 8.2, 9.1], "r²SCAN+rVV10": [0.98, 0.98, 5.4, 7.1, 8.2], "optB88-vdW": [0.85, 0.85, 6.8, 8.2, 9.2], "RPBE": [0.47, 0.47, 10.8, 11.5, 12.0], "log10_prefactor": 15.7}]}]}, "competing_reactions": {"fastest_steps_of_each_reactant_and_ligand": {"MoO2I2*": [{"step": "MoO2I2* → MoO2I* + I*, with no saddle by assumption", "values": "as above"}, {"step": "MoO2I2* → MoO2I* + I*", "rev-vdW-DF2": [-0.19, 0.19, 10.7, 11.1, 11.3], "r²SCAN+rVV10": [-0.22, 0.18, 10.9, 11.2, 11.4], "optB88-vdW": [-0.2, 0.2, 10.6, 11.0, 11.3], "RPBE": [-0.24, 0.15, 11.2, 11.4, 11.6], "bonds_at_the_saddle": "Mo–I 3.27 Å", "log10_prefactor": 12.8}, {"step": "MoO2I2* → MoOI2* + O*", "note": "In DFT further bonds parted beyond its top.", "rev-vdW-DF2": [-0.68, 0.19, 10.5, 10.8, 11.1], "r²SCAN+rVV10": [-0.75, 0.18, 10.6, 11.0, 11.2], "optB88-vdW": [-0.67, 0.15, 10.9, 11.2, 11.4], "RPBE": [-0.84, 0.09, 11.6, 11.8, 11.9], "bonds_at_the_saddle": "Mo–O 2.37 Å", "log10_prefactor": 12.5}, {"step": "MoO2I2* → MoO2I2(g)", "rev-vdW-DF2": [7.06, 7.06, -56.3, -43.4, -34.3], "r²SCAN+rVV10": [7.81, 7.81, -64.3, -50.0, -39.9], "optB88-vdW": [6.9, 6.9, -54.6, -41.9, -33.0], "RPBE": [4.81, 4.81, -32.3, -23.5, -17.4], "log10_prefactor": 18.7}], "O2*": [{"step": "O2* → 2 O*", "note": "Its lowest proposed path had no saddle. Any further barrier is the height of a pose on that path over the lowest one.", "rev-vdW-DF2": [-4.68, 0.0, 13.0, 13.1, 13.1], "r²SCAN+rVV10": [-4.94, 0.0, 13.0, 13.1, 13.1], "optB88-vdW": [-4.68, 0.0, 13.0, 13.1, 13.1], "RPBE": [-4.44, 0.0, 13.0, 13.1, 13.1], "log10_prefactor": 13.1}, {"step": "O2* → O2(g)", "rev-vdW-DF2": [3.82, 3.82, -23.7, -16.7, -11.8], "r²SCAN+rVV10": [3.92, 3.92, -24.7, -17.6, -12.6], "optB88-vdW": [3.86, 3.86, -24.1, -17.1, -12.1], "RPBE": [3.13, 3.13, -16.4, -10.7, -6.7], "log10_prefactor": 16.9}], "H2*": [{"step": "H2* → 2 H*", "values": "as above"}, {"step": "H2* → H2(g)", "rev-vdW-DF2": [0.44, 0.44, 10.3, 11.0, 11.5], "r²SCAN+rVV10": [0.57, 0.57, 8.9, 9.9, 10.5], "optB88-vdW": [0.41, 0.41, 10.6, 11.3, 11.8], "RPBE": [0.27, 0.27, 12.1, 12.5, 12.8], "log10_prefactor": 14.9}, {"step": "H2* + O* → OH* + H*", "rev-vdW-DF2": [-0.31, 0.92, 3.4, 5.0, 6.2], "r²SCAN+rVV10": [-0.37, 0.96, 3.0, 4.7, 5.9], "optB88-vdW": [-0.32, 0.94, 3.2, 4.9, 6.1], "RPBE": [-0.44, 0.8, 4.7, 6.1, 7.1], "bonds_at_the_saddle": "H–H 1.08 Å, H–O 1.27 Å", "log10_prefactor": 13.1}]}, "the_precursor_alone": {"about": "One dose and purge of the precursor on the clean face at 400 °C, in rev-vdW-DF2's simulation.", "gases_given_off_less_taken_up_per_nm2": {"MoO2I2(g)": -10, "MoOI3(g)": 5.5, "I2(g)": 2.0, "MoI4(g)": 0.052, "I(g)": 0.015}, "left_on_each_nm2": {"O*": 15}, "doubt": "For its gases to leave at 400 °C, the model's crowding has to weaken their binding: MoOI3's by at least 4.7 eV and I2's by at least 3.1 eV. On a real face they may stay, or react in another way.", "one_of_its_routes": "MoO2I2(g) → 1/3 Mo(s) + 2/3 MoOI3(g) + 4/3 O*", "steps": [{"step": "MoO2I2(g) → MoO2I2*", "values": "as above"}, {"step": "MoO2I2* → MoOI2* + O*", "times": "2/3", "values": "as above"}, {"step": "MoO2I2* → MoO2I* + I*, with no saddle by assumption", "times": "1/3", "values": "as above"}, {"step": "MoO2I* → MoO2* + I*", "times": "1/3", "values": "as above"}, {"step": "MoOI2* + I* → MoOI3*", "times": "2/3", "rev-vdW-DF2": [0.93, 0.96, 1.7, 3.5, 4.8], "r²SCAN+rVV10": [1.02, 1.04, 0.8, 2.8, 4.1], "optB88-vdW": [0.85, 0.9, 2.4, 4.0, 5.2], "RPBE": [1.04, 1.08, 0.5, 2.5, 3.9], "bonds_at_the_saddle": "Mo–I 3.24 Å", "log10_prefactor": 12.0}, {"step": "MoOI3* → MoOI3(g)", "times": "2/3", "rev-vdW-DF2": [7.51, 7.51, -59.8, -46.0, -36.4], "r²SCAN+rVV10": [8.11, 8.11, -66.3, -51.4, -40.9], "optB88-vdW": [7.34, 7.34, -58.0, -44.6, -35.1], "RPBE": [5.24, 5.24, -35.6, -26.1, -19.4], "log10_prefactor": 20.0}, {"step": "MoO2* → MoO* + O*", "times": "1/3", "values": "as above"}, {"step": "MoO* → Mo(s) + O*, as at a kink, with no saddle by assumption", "times": "1/3", "values": "as above"}]}, "by_thermodynamics": {"about": "Each reactant's most favourable overall reaction by itself or with the film, whatever its rate, among the calculated solids and this network's gases, by rev-vdW-DF2's free energy at 300 °C.", "MoO2I2": {"reaction": "Mo(s) + MoO2I2(g) → MoI2(s) + MoO2(s)", "electronic energy, and free energy at 200, 300 and 400 °C with each gas at 1 bar, in eV": {"rev-vdW-DF2": [-2.69, -1.48, -1.24, -1.01], "r²SCAN+rVV10": [-3.13, -1.92, -1.68, -1.45], "optB88-vdW": [-2.95, -1.74, -1.5, -1.27], "RPBE": [-0.73, 0.47, 0.71, 0.95]}, "agreement": "The functionals disagree on the sign at 300 °C, where they differ by up to 2.39 eV, or 186% of its mean size."}, "O2": {"reaction": "Mo(s) + O2(g) → MoO2(s)", "electronic energy, and free energy at 200, 300 and 400 °C with each gas at 1 bar, in eV": {"rev-vdW-DF2": [-6.27, -5.32, -5.13, -4.94], "r²SCAN+rVV10": [-6.48, -5.53, -5.34, -5.15], "optB88-vdW": [-6.56, -5.61, -5.42, -5.23], "RPBE": [-5.19, -4.23, -4.04, -3.86]}, "agreement": "The functionals agree on the sign at 300 °C, where they differ by up to 1.38 eV, or 28% of its mean size."}, "H2": "none"}, "decomposition_in_the_gas": {"method": "Single points in Gaussian bases in our DFT code, on PBE0-D3(BJ) structures, for the single steps that a search with the learned potential OrbMol-v2 found likeliest. Saddles have transition-state theory's rates, and bonds that break without one a ceiling, from rejoining at every collision. The rates are for 10 Pa of the vapour in 100 Pa of N2, and are forward ones alone, so less is lost where the products rejoin. Surfaces, chains and routes of several steps aren't counted, and can be far faster. Against 5 measured rates of silanes' and aluminium alkyls' eliminations at high pressure, the rates were off by a mean factor of 18.1 in ωB97M-V, 19.8 in PBE0-D3(BJ) and 86.0 in r²SCAN-D4. As free-energy barriers, in ωB97M-V, 8 differences between them of over 0.2 eV (0.68 on average) were 29% off, and 100% had the right sign. So ωB97M-V missed our pass mark (tenfold, with differences under 50% off and 85% right in sign). No transition metal's rate was checked, nor the slowing at low pressure. These rates aren't in the simulation.", "MoO2I2": {"fastest_at_400_°C": "MoO2I2 → MoO2I + I", "log10 of a ceiling on the calculated channels' forward rate per second at 200, 300 and 400 °C": {"ωB97M-V": [-12.8, -8.4, -5.3], "PBE0-D3(BJ)": [-15.4, -10.5, -7.0], "r²SCAN-D4": [-16.6, -11.4, -7.8], "ωB97M(2)": [-16.1, -11.0, -7.5], "CCSD(T)": [-15.3, -10.3, -6.9]}}, "O2": {"fastest_at_400_°C": "O2 → 2 O", "log10 of a ceiling on the calculated channels' forward rate per second at 200, 300 and 400 °C": {"ωB97M-V": [-48.3, -38.7, -32.0], "PBE0-D3(BJ)": [-49.1, -39.4, -32.5], "r²SCAN-D4": [-51.4, -41.2, -34.1], "ωB97M(2)": [-47.9, -38.4, -31.7], "CCSD(T)": [-45.8, -36.6, -30.2]}}, "H2": {"fastest_at_400_°C": "H2 → 2 H", "log10 of a ceiling on the calculated channels' forward rate per second at 200, 300 and 400 °C": {"ωB97M-V": [-39.8, -31.6, -25.8], "PBE0-D3(BJ)": [-38.0, -30.1, -24.5], "r²SCAN-D4": [-39.4, -31.3, -25.6], "ωB97M(2)": [-39.8, -31.6, -25.8], "CCSD(T)": [-40.2, -31.9, -26.1]}}}}, "simulated_growth": {"about": "Simulated every 25 °C. Growth is the metal's atoms a nm² in the last cycle, and counts from 0.15. It's unlimited, as in chemical vapour deposition, if it's over 30 or if a dose of the precursor by itself still deposits over a quarter as much after 200 to 1,900 s of it, on the shared steps, which lack any traps or routes that this cycle's add. That deposit may then still be changing, by tenfold or more. What one reactant deposits otherwise is named at about that share, and etching is a net loss of the metal. Such rates assume an endless supply of gas. Self-limited growth needn't be saturated, since the cycle may clear the residues that stop a reactant by itself. A window is where growth is self-limited, the metal's share of the deposit is within 9 at.% of the film's, the precursor doesn't go on depositing with its residues, and no foreign solid is named. One is named only if it's favoured at the end of every dose (in unlimited growth, of the precursor's), among the elements and the incomplete set of compounds, nearly all binary, that were calculated. The face also has to hold over one atom a nm² of each of its foreign elements, even if only in whole ligands, so a solid may be favoured within a window too. Of several, the one that gains most for each of its atoms is named, though another may be more stable. All four functionals put every checked deposition from a halide, a carbonyl or RuO4 too far uphill, by about half of its enthalpy's mean size, so a lack of growth, or etching, may be false even where they agree.", "doubt": "In the model all sites are alike, and each fragment and top has the best place that was found, so on this face every site can act as the step's edge, and the terraces have no paths of their own. MoO3 leaves as fast as its vapour pressure in the model allows at 650 °C in rev-vdW-DF2; 350 °C in RPBE. That rate is an upper bound, and the pressure can be several powers of ten off, so any etching, onset or end of growth there is unsure. In rev-vdW-DF2 MoO2I2's dose is over 10,000 times its vapour pressure at 50 to 75 °C, so it would probably just condense there. The model doesn't let it, so any growth there may be false. Up to 400 °C the film is etched as MoO3 in only some functionals (350 °C in RPBE), so that may be their error. At 350 °C that gas's vapour pressure is about 1e-16 Pa in rev-vdW-DF2, 1e-20 Pa in r²SCAN+rVV10, 1e-17 Pa in optB88-vdW and 1e-5 Pa in RPBE. Near or below the simulated amounts of O*, DFT's layers rebuild the face or react, so their saturation is unsure, and a real face may go on reacting.", "rev-vdW-DF2": {"outcomes": {"50 to 225 °C": "no growth of Mo, with solid MoO2 favoured", "250 to 325 °C": "no growth of Mo, with solid MoO2 favoured; the precursor by itself deposits more if its residues can form MoO2", "350 to 500 °C": "no growth of Mo, with solid MoO2 favoured", "525 to 575 °C": "self-limited growth, with solid MoO2 favoured", "600 to 650 °C": "self-limited growth"}, "°C": [100, 150, 200, 250, 300, 350, 400], "Mo in a cycle": [0, 0, 0, 0, 0, 0, 0], "Mo from the precursor alone": [0, 0, 0.023, 0.027, 0, 0, 0], "the same if its residues can form solids": [0, 0, 0.024, 0.36, 1.1, 0.02, 0], "at_400_°C_where_the_cycles_give_no_growth": {"left_on_each_nm2": {"O*": 19}, "most_limiting_step": "2 OH* → H2O* + O*, in the dose and purge of H2. Its barrier on the bare face is 0.94 eV. Made ten times faster both ways, it raises the growth a few cycles later from -1.1e-08 to 0.17, the most of 10 tried that pile up no residue. Over the last 20 of 200 more cycles the mean growth is 0.17 with that haste, and -1.1e-08 without."}}, "r²SCAN+rVV10": {"outcomes": {"50 to 525 °C": "no growth of Mo, with solid MoO2 favoured", "550 to 625 °C": "self-limited growth, with solid MoO2 favoured", "650 °C": "self-limited growth"}, "°C": [100, 150, 200, 250, 300, 350, 400], "Mo in a cycle": [0, 0, 0, 0, 0, 0, 0], "Mo from the precursor alone": [0, 0, 0, 0.029, 0, 0, 0], "at_400_°C_where_the_cycles_give_no_growth": {"left_on_each_nm2": {"O*": 19}}}, "optB88-vdW": {"outcomes": {"50 to 225 °C": "no growth of Mo, with solid MoO2 favoured", "250 to 350 °C": "no growth of Mo, with solid MoO2 favoured; the precursor by itself deposits more if its residues can form MoO2", "375 to 575 °C": "no growth of Mo, with solid MoO2 favoured", "600 to 650 °C": "self-limited growth, with solid MoO2 favoured"}, "°C": [100, 150, 200, 250, 300, 350, 400], "Mo in a cycle": [0, 0, 0, 0, 0, 0, 0], "Mo from the precursor alone": [0, 0, 0.028, 0.027, 0, 0, 0], "the same if its residues can form solids": [0, 0.035, 0.023, 0.29, 1.1, 0.74, 0.0093], "at_400_°C_where_the_cycles_give_no_growth": {"left_on_each_nm2": {"O*": 21}}}, "RPBE": {"outcomes": {"50 to 325 °C": "no growth of Mo, with solid Mo4O11 favoured", "350 °C": "etching, with solid Mo4O11 favoured", "375 to 400 °C": "no growth of Mo, with solid Mo4O11 favoured", "425 to 550 °C": "etching", "575 to 650 °C": "the equations couldn't be integrated"}, "°C": [100, 150, 200, 250, 300, 350, 400], "Mo in a cycle": [0, 0, 0, 0, 0, -3.5, -0.013], "Mo from the precursor alone": [0, 0, 0, 0, 0, 0, -0.0052], "at_400_°C_where_the_cycles_give_no_growth": {"left_on_each_nm2": {"O*": 16}}}, "rev-vdW-DF2, if every adsorbate crowds every other": {"50 to 225 °C": "no growth of Mo, with solid MoO2 favoured", "250 to 325 °C": "no growth of Mo, with solid MoO2 favoured; the precursor by itself deposits more if its residues can form MoO2", "350 to 650 °C": "no growth of Mo, with solid MoO2 favoured"}, "rev-vdW-DF2, if a metal atom can join or leave the film with one halogen, as at a kink": {"50 to 225 °C": "no growth of Mo, with solid MoO2 favoured", "250 to 325 °C": "no growth of Mo, with solid MoO2 favoured; the precursor by itself deposits more if its residues can form MoO2", "350 to 500 °C": "no growth of Mo, with solid MoO2 favoured", "525 to 575 °C": "self-limited growth, with solid MoO2 favoured", "600 to 650 °C": "self-limited growth"}}, "one_simulated_cycle": {"about": "Cycle 3 of rev-vdW-DF2's simulation at 525 °C, on each nm². Only the largest amounts are given.", "doses": [{"dose": "MoO2I2", "gases_given_off_less_taken_up": {"MoO2I2(g)": -0.24, "I(g)": 0.16, "I2(g)": 0.11, "MoOI2(g)": 0.044}, "left_after_its_purge": {"O*": 15}}, {"dose": "O2", "gases_given_off_less_taken_up": {"O2(g)": -3.3}, "left_after_its_purge": {"O*": 22}}, {"dose": "H2", "gases_given_off_less_taken_up": {"H2(g)": -7.0, "H2O(g)": 7.0}, "left_after_its_purge": {"O*": 15}}]}, "simulated_window_up_to_400_°C": {"rev-vdW-DF2": "none", "r²SCAN+rVV10": "none", "optB88-vdW": "none", "RPBE": "none", "agreement": "No functional has one.", "rev-vdW-DF2, if every adsorbate crowds every other": "none", "rev-vdW-DF2, if the steps whose tops weren't found have no barrier": "none", "rev-vdW-DF2, if a metal atom can join or leave the film with one halogen, as at a kink": "none"}}